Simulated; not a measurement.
{"formula": "WCl6", "space_group": "R-3", "property": "relaxed structure and ground state", "method": {"name": "PBE+D3", "program": "dft", "in_general": "The crystal is relaxed with density functional theory in a plane-wave PAW code, using PBE+D3, with spin. That is PBE, a GGA functional, with the D3(BJ) correction for dispersion forces. DFT starts from a learned potential's guess (PET-MAD or PET-OMat) where that lies near the starting structure, and from the starting structure too where the guess goes far. A few collinear magnetic orders are tried wherever a moment survives, and the relaxation keeps the starting symmetry unless such an order lowers it. All this is at 0 K, for perfectly ordered crystals, without zero-point energy, spin–orbit coupling or a Hubbard U."}, "values": {"volume_Å3_per_atom": 25.94, "density_g_per_cm3": 3.63, "formation_energy_eV_per_atom": -1.001, "band_gap_eV": 1.67, "least_direct_gap_eV": 1.72, "magnetic_order": "none"}, "structure": {"cell": {"a": 6.124, "c": 16.769}, "sites": [["W", "3a", 0, 0, 0], ["Cl", "18f", 0.0043, 0.3089, 0.0792]], "relaxed_in": "PBE+D3", "starting_structure": "a measured one from the Crystallography Open Database", "before_relaxation": {"space_group": "R-3", "cell": {"a": 6.088, "c": 16.68}, "sites": [["W", "3a", 0, 0, 0], ["Cl", "18f", 0, 0.295, 0.08]]}}, "measured": ["Measured at an unlisted temperature: a = 6.088 Å and c = 16.680 Å (Recueil des Travaux Chimiques des Pays-Bas et de la Belgique 62, 197, 1943; COD 1537510). Cells that old were often given in kX units, and so may be 0.2% too short. The relaxed volume is 1.7% larger. In the measured cell, the relaxed fractional coordinates put every atom within 0.08 Å of its measured place."], "notes_on_the_results": {"notes": ["Relaxed WCl₆: space group R-3, 7 atoms in the primitive cell, 25.94 Å³ per atom, 3.63 g/cm³", "Neighbours: W has 6 Cl at 2.30 Å [WCl₆ octahedron]. Cl has 1 W at 2.30 Å.", "The strongest bonds, judged by their lengths, form separate WCl₆ groups, and the shortest contact between those is Cl–Cl at 3.52 Å.", "Formation energy: −1.001 eV per atom, from bcc W (space group Im-3m) and Cl₂ molecules.", "Magnetism: no moments survive from a start with parallel spins.", "Band gap (PBE+D3): 1.67 eV, indirect, from a point near k = (0.59, −0.41, 0.81) to Γ. The least direct gap is 1.72 eV, at Γ. Here k is in the reciprocal axes of the conventional cell."]}, "run_times": {"this_calculation": ["PBE+D3 single point (7 atoms, 4×4×4 k-mesh, spin-polarised): 4 s on 4 vCPUs (AMD EPYC).", "PBE+D3 relaxation, 2 runs (7 atoms): 6 s (4×4×4 k-mesh, 6 steps) and 10 s (6×6×6 k-mesh, 5 steps) on 4 vCPUs (AMD EPYC).", "PBE+D3 single point with band energies, 3 runs (7 atoms, 4×4×4 k-mesh): from 3 s (bands at 15 k-points) to 5 s (bands at 56 k-points) on 4 vCPUs (AMD EPYC), summing to 13 s.", "s-dftd3, D3 dispersion energies at several volumes (7 atoms): 1 s on 4 vCPUs (AMD EPYC).", "Together these used 2.3 vCPU-minutes."]}}